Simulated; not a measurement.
{"series": "O in place of C at the dislocations of diamond", "what_changes": "the dislocation", "about": "These values are gathered from the members' own records, and the series may have further members that aren't given here. A pair of members is compared in the methods that have both. The methods disagree on it if two put it in opposite orders, each by more than any stated margin, and it's otherwise too close to tell if one is within that margin. Signs are counted likewise. A percentage is null where the mean size is within the margin. Agreement between methods doesn't show that they're right.", "quantities": [{"quantity": "the binding energy at the best place found, with the Fermi level at mid-gap unless a note says otherwise, in eV (positive for attraction)", "methods_and_checks": ["Plane-wave PAW DFT, on periodic arrays of dislocations 1 to 4 nm apart. r²SCAN relaxed the structures, and the other methods are single points. This kind of calculation missed its small check against measurements. In Si, r²SCAN binds neutral O 44% and neutral B 90% more strongly than measured, and neutral Au 53% more weakly, though measurements average over sites. A weaker check of sites, mostly against images of nitride alloys, passed with 9 of 10: in eight cases in GaN, AlN and diamond (four from one experiment) r²SCAN puts the solute on the observed side of the core, as its size alone would, and in GaN it picks the dislocation that gathers more Al, but not the one that gathers more Mg. Binding energies in other hosts, and the charge levels, are unchecked."], "members": [{"member": "30° Shockley partial", "r²SCAN": 3.29, "HSE06": 3.34, "dielectric-dependent r²SCAN hybrid": 3.25}, {"member": "90° Shockley partial (double period)", "r²SCAN": 3.19, "HSE06": 3.23, "dielectric-dependent r²SCAN hybrid": 3.13}, {"member": "Frank partial of interstitial type", "r²SCAN": 5.85, "HSE06": 6.14, "dielectric-dependent r²SCAN hybrid": 5.97}, {"member": "perfect 60° dislocation (glide set)", "r²SCAN": 4.56, "HSE06": 4.63, "dielectric-dependent r²SCAN hybrid": 4.51}, {"member": "Lomer edge dislocation", "note": "Its record lists doubts.", "r²SCAN": 4.18, "HSE06": 4.34, "dielectric-dependent r²SCAN hybrid": 4.36}], "agreement": {"margin": 0.03, "all methods": {"on_each_member's_sign": {"agree": 5, "disagree": 0}, "on_each_pair's_order": {"agree": 10, "disagree": 0}}, "HSE06 against r²SCAN": {"on_each_member's_sign": {"agree": 5, "disagree": 0}, "on_each_pair's_order": {"agree": 10, "disagree": 0}, "mean_difference": 0.122, "mean_absolute_difference_as_percent_of_the_mean_size": 2.9, "mean_absolute_difference_in_changes_between_members_as_percent_of_their_mean_size": 9.3}, "dielectric-dependent r²SCAN hybrid against r²SCAN": {"on_each_member's_sign": {"agree": 5, "disagree": 0}, "on_each_pair's_order": {"agree": 10, "disagree": 0}, "mean_difference": 0.03, "mean_absolute_difference_as_percent_of_the_mean_size": 2.1, "mean_absolute_difference_in_changes_between_members_as_percent_of_their_mean_size": 9.9}}}]}